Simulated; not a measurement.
{"formula": "SrAu3", "space_group": "Pmmm", "property": "orbital make-up of the electronic states", "method": {"name": "r²SCAN, with Löwdin's projections of the states", "program": "our DFT code", "known_error": "In our tests on 61 crystals, our DFT code and VASP agreed within 0.05 eV on a centre and 1 point on a share nine times in ten, but another choice of orbitals often changes a share by 10 to 60% of itself, and typically moves a centre by 0.1 eV, or by 0.3 for an early metal's d and 0.7 for a metal's p."}, "notes": ["Our DFT code projects the states on free atoms' orbitals, made orthogonal by Löwdin's method, and our own script averages over energy, so counts and shares are approximate.", "A shell's centre is the mean energy of the middle 80% of its filled states, over all its element's atoms, and its marks are the means around their 10% and 90% points. Its count includes its share of the bonds, so a formally empty shell has one too.", "Energies are from the Fermi level, and states are counted down to −12 eV. A shell may have gaps between its marks, so its centre is a mean and needn't be a level. Weight in a distant band can pull a mark far out, and the centre too.", "Densities of states are of both spins, and are converged to about 5%, except beside narrow peaks and in dips. Those at the Fermi level are averaged over about 0.1 eV, so beside a steep edge they take in its tail.", "The empty d shell of Sr is projected on for the shares, and not for the counts.", "The d shell of Sr is wide enough to take in part of the neighbours' states, so its weight at the Fermi level can be too high.", "These states are calculated without spin–orbit coupling, which would split Au 5d."], "caution": "Some of these results are doubtful; see the notes after them.", "structure": {"cell": {"a": 3.892, "b": 4.754, "c": 5.402}, "sites": [["Sr", "1a", 0, 0, 0], ["Au", "1d", 0.5, 0, 0.5], ["Au", "2t", 0.5, 0.5, 0.2466]], "relaxed_in": "r²SCAN", "starting_structure": "a calculated one from the Alexandria database"}, "values": {"filled_shells": {"Au 5d": {"electrons_per_atom": 9.8, "centre_eV": -4.27, "lower_mark_eV": -5.9, "upper_mark_eV": -2.9}}, "states_at_the_fermi_level_per_eV_per_atom": 0.24, "mean_states_per_eV_per_atom_in_ranges_from_the_fermi_level": {"−1.5 to 0 eV": 0.23, "−0.3 to 0 eV": 0.23, "0 to 0.3 eV": 0.27, "0 to 1.5 eV": 0.37}, "shares_at_the_fermi_level_percent": {"Sr 4d": 25, "Au 5d": 14, "the rest": 61}, "states_at_the_fermi_level_per_eV_per_atom_of_its_element": {"Sr 4d": 0.24, "Au 5d": 0.046}}, "ground_state": {"method": "r²SCAN", "program": "our DFT code", "energy_above_hull_meV_per_atom": 54, "magnetic_order": "none"}, "notes_on_the_results": {"notes": ["Within 1.5 eV of the Fermi level the density of states, per eV and atom and averaged over about 0.1 eV, is highest (0.46) at +1.00 eV. Within 1.5 eV of the Fermi level it is lowest (0.19) at −0.80 eV.", "The rest of the states lies in shells that aren't named, such as most elements' outer s, or in no orbital, as between the atoms. At the Fermi level it is so large that the named shells are a poor description. Most metals' empty p shells aren't projected on, so their neighbours' counts and shares take in part of that weight.", "The remaining notes are on the crystal's structure and ground state.", "Another structure of this formula, one from Alexandria in space group Pnma, lies 24 meV per atom below the crystal."]}, "run_times": {"this_property": ["Our DFT code, r²SCAN single point with density of states, 2 runs (4 atoms, 504 k-points, 2,856-point k-mesh for the density of states): 55 to 81 s each on 4 vCPUs (Intel Xeon).", "Of these, the runs added for the analysis of the shells (methods run: r²SCAN) used 3.7 vCPU-minutes.", "Of these, the runs added for the analysis of the Fermi level (methods run: r²SCAN) used 5.4 vCPU-minutes.", "A calculation may also rest on runs that weren't added for it."]}}